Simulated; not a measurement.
{"formula": "CaLa12Co6", "space_group": "Im-3", "property": "magnetocrystalline anisotropy and orbital moments", "method": {"name": "r²SCAN with spin–orbit coupling, in the projected form, by second variation, summed by tetrahedra", "program": "dft", "known_error": "On 20 ferromagnetic metals in our tests, given their measured structures and orders, it had the measured easy direction for 16 and the anisotropy constant within a factor of two for 10, but another order can reverse its sign. r²SCAN has no unique form for spins that can tilt. On 60 random magnets with small cells, in the DFT code but with smearing, older PAW data and coarser k-meshes, the spin–orbit part in its multicollinear form, which we trust less, differed from the projected form's by a median of 21%, and had the other sign for 6. In the projected form, second variation came within 10% of self-consistent runs for 56 of the 58 of those that had both."}, "notes": ["In the calculated order, spins are parallel out to 2.27 Å, and opposed in 2/3 of the Co–Co pairs at 4.20 Å. The real crystal's pattern can be another.", "The anisotropy is for 0 K, and includes the dipolar energy. We haven't tested the orbital moments against measurements.", "The remaining notes are on the crystal's structure and ground state.", "r²SCAN puts the magnetic metals Cr, Fe and Co too low in energy beside many of their compounds, so one that has been made can seem unstable, most of all where that element is among its competing phases.", "r²SCAN can give a metal moments that are too large, or that the real one lacks, and can choose the wrong order."], "caution": "The crystal's structure or ground state is in some doubt; see the notes after the results.", "values": {"anisotropy_constant_MJ_per_m3": 0.08, "anisotropy_energy_meV_per_magnetic_atom": 0.046, "easy_axis": "b", "hard_axis": "c", "direction_is_clear_of_the_k_point_error": true, "orbital_moments_μB": {"spins along b": {"Ca": 0.002, "La": -0.003, "Co": 0.038}, "spins along a": {"Ca": 0.002, "La": -0.004, "Co": 0.041}}}, "structure": {"cell": {"a": 10.351}, "sites": [["Ca", "2a", 0, 0, 0], ["La", "24g", 0, 0.1979, 0.3187], ["Co", "12e", 0.1098, 0, 0.5]], "relaxed_in": "r²SCAN", "starting_structure": "a calculated one from the Alexandria database"}, "ground_state": {"method": "r²SCAN", "program": "dft", "energy_above_hull_meV_per_atom": 74, "magnetic_order": "ferrimagnetic"}, "notes_on_the_results": {"notes": ["Spin–orbit coupling is added to the collinear state by second variation. In r²SCAN the spin moments within atomic spheres are La 0.01, −0.02 and −0.07; Co 0.81 and −0.91 μB.", "The easiest direction is b. Spins along a cost 0.046 meV per magnetic atom more, and along c, the hardest, 0.117. The barrier between the first two is K = 0.080 MJ/m³, to within about 0.021 from the k-points and how they are summed. The order has less symmetry than the crystal, and these directions are for one of its domains.", "In meV per magnetic atom, the energy along a less that along b is made of +0.048 from spin–orbit coupling in second variation with smearing, −0.001 from removing the smearing and −0.001 from the dipolar fields between the atoms (without a sample's shape). Half the change in each element's spin–orbit energy is Ca −0.001, La +0.031, Co +0.016. That splits what two elements cause together equally between them, and would add up to the first part if second order were exact.", "Orbital moments are means over a site's atoms, projected on orthogonalised (Löwdin) atomic orbitals, in second variation, and positive where parallel to the atom's spin.", "The dipolar part is summed over the spin density of the run without spin–orbit coupling. It leaves out each atom's field on itself, taking an atom to be all the points that lie nearest to it.", "In its projected form, r²SCAN sees the spin density only along the direction that is being tested, so a tilt of the spins away from that direction has no exchange field.", "The finest k-mesh has 768 points. The directions' energies are summed on it by tetrahedra, which have no smearing but converge more slowly with the k-mesh. The density, the spin and orbital moments and the elements' shares have a Gaussian smearing of 0.1 eV. The PAW data and the cutoff, of 561 eV, are the defaults of the DFT code.", "The remaining notes are on the crystal's structure and ground state.", "A non-collinear magnetic order, of which none was calculated, is likely to be lower.", "In its magnetic order, a distortion strains the crystal by up to 0.3%, which is averaged out in the structure that is given."]}, "run_times": {"this_property": ["r²SCAN single point (19 atoms, 96 k-points, spin-polarised): 1.8 min on 8 vCPUs (Intel Xeon).", "NumPy and SciPy, dipolar sum over the spin density: 19 s on 8 vCPUs (Intel Xeon).", "r²SCAN single point with force-theorem magnetic anisotropy, continued from the converged state, 2 runs (19 atoms, 96 k-points, spin-polarised): 3.5 min and 12 min (768-point k-mesh for the non-self-consistent bands) on 8 vCPUs (Intel Xeon).", "Together these used 2.3 vCPU-hours."]}}